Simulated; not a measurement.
{"formula": "AgMgAsO4", "space_group": "I-4", "property": "point defect", "of": {"defect": "Mo on As's site"}, "method": {"name": "HSE06 supercell at one k-point, with the atoms held where r²SCAN left them after a search in PBEsol, and corrected for its size", "program": "VASP 6.6.1, with our DFT code for the band gap and the permittivities, and pydefect 0.10.1 for the correction"}, "notes": ["Charges from +1 to −1 were calculated, in a supercell of 56 atoms whose images lie 10.5 Å apart. There, at one mean-value k-point, away from Γ, VASP relaxed ten defect structures with PBEsol, and then, with r²SCAN, the best at each charge that the defect held. A relaxation stops, often at its first step in the second functional, once it is predicted to gain under 4 meV more in the first or 8 meV in the second, and that gain is counted. One that runs out of steps may have up to 50 meV left. The size correction (after Kumagai and Oba) uses a static permittivity of 5.5 to 7.8 by axis.", "Only the nearest neighbours are listed, so longer bonds may be left out.", "The remaining notes are on the crystal's structure and ground state.", "r²SCAN puts Cu's and Ag's filled d levels too high, so such a compound's gap is typically 0.8 to 1.5 eV too narrow, and can close."], "caution": "Some of these results are doubtful; see the notes after them.", "values": {"host_band_gap_eV": 3.52, "stable_charges": [1, 0], "further_charges_may_be_stable": true, "transition_levels": [{"charges": "+1/0", "above_valence_band_eV": null, "below_conduction_band_eV": null}]}, "structure": {"cell": {"a": 5.25, "c": 7.857}, "sites": [["Ag", "2a", 0, 0, 0], ["Mg", "2b", 0, 0, 0.5], ["As", "2c", 0, 0.5, 0.25], ["O", "8g", 0.1494, 0.2806, 0.3713]], "relaxed_in": "r²SCAN", "starting_structure": "a calculated one from the Alexandria database"}, "ground_state": {"method": "r²SCAN", "program": "our DFT code", "energy_above_hull_meV_per_atom": 55, "magnetic_order": "none"}, "notes_on_the_results": {"notes": ["VASP then ran HSE06 on two of the defect's structures and on the perfect cell, with the atoms held. Those are the states that were stable in r²SCAN or might become so, with any other spin that lay lowest in PBEsol but that neither of the two could hold, and the hybrid hasn't tested any other charge. The valence-band top is the perfect cell's highest level, moved by r²SCAN's step from its k-point to the true top, and the gap of 3.5 eV is HSE06's by our DFT code.", "As the Fermi level rises through the gap, the defect's charge goes from +1 to 0. (+1/0) isn't settled: at a charge of 0, the study in r²SCAN, with self-interaction taken out, traps its electron, and the hybrid binds it less than that study does, and by under 0.6 eV if at all, on a structure from that study. It isn't known whether the defect can turn negative.", "Counting from the valence-band top, the study from r²SCAN's energies, in the same gap, has (+1/0) at 2.48 eV. That study's energy at a charge of 0 isn't plain r²SCAN's, whose self-interaction tends to spread a carrier. The trapped electron's energy is taken from its orbital, as calculated in the same structure without that carrier. Not all of that study's levels are settled.", "At a charge of +1, it has 4 O at 1.78 Å, where As had 4 O at 1.69 Å.", "At a charge of +1, HSE06 leaves a force of 0.9 eV/Å, net of any in the perfect cell, on an atom, so that state might gain up to some tenths of an eV by relaxing. With self-interaction taken out, the study in r²SCAN traps an electron 1.04 eV from the conduction-band bottom, at a charge of 0. Methods can differ by half an eV or more on such a carrier, even on one structure.", "Where Mo has a partly filled d or f shell, its levels are less sure, since its structures and spins come from semilocal functionals, and a hybrid too can misplace such a shell. At a charge of −1 the extra electrons spread widely from each of the search's usual starting structures that settled in PBEsol, whose conduction band lies too low. So three distorted starting structures were relaxed again at a k-point where that band lies 0.73 eV higher. The lowest structure that kept those electrons localised was relaxed in r²SCAN at the usual k-point, and kept them there too.", "These further numbers aren't settled. A state at a charge of 0 isn't counted, since a carrier is bound less than in r²SCAN with its self-interaction taken out. If it is counted, then by HSE06's own states, at +1 and 0, (+1/0) lies 0.46 eV below the conduction-band bottom.", "No starting structure put a second electron into the first one's distortion, so a state with two may lie lower than any here, which would deepen its level or add one.", "HSE06 often makes so wide a gap too narrow, by a few tenths of an eV or, in the widest, by over 2 eV, so levels may lie further from one edge or both than is given, and one just inside the true gap may be missed."], "on_the_method": {"known_error": "Twenty donors' levels were 0.13 eV from measured ones on average, but the eight deeper than 0.1 eV were 0.3 off and the worst 1.2."}}, "run_times": {"this_property": ["Our DFT code, r²SCAN single point (7 atoms, 72 k-points): 6 s on 4 vCPUs (AMD EPYC).", "Our DFT code, HSE06 single point with band energies (7 atoms, 5×5×5 k-mesh, bands at 1 k-point): 24 s on 16 vCPUs (AMD EPYC).", "Our DFT code, r²SCAN single point with band energies (7 atoms, 6×6×6 k-mesh, bands at 4 k-points): 8 s on 4 vCPUs (AMD EPYC).", "Our DFT code, r²SCAN DFPT Γ-point phonons, permittivity and Born charges with their ground state (7 atoms, 5×5×5 k-mesh, further k-points of its own for the field's response): 15 s on 16 vCPUs (AMD EPYC).", "pydefect, finite-size charge corrections, 14 runs: 2 s each on 4 vCPUs, summing to 28 s.", "Its runs, timed or not, include those on the perfect crystal, and the semilocal search for the defect's structures."]}}